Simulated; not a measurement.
{"formula": "Li2PbCl4", "space_group": "I-42d", "property": "effective masses", "method": {"name": "r²SCAN without spin–orbit coupling or phonons, as the bare bands' conductivity masses, averaged over each edge's carriers at 300 K", "program": "The DFT code and BoltzTraP2 26.3.1", "known_error": "Without spin–orbit coupling, masses in compounds of Tl, Pb, Bi, Po or At can be far off, and in our tests on two lead chalcogenides were about four times the measured ones or more."}, "notes": ["A carrier's mass is the harmonic mean over directions.", "The distance to the next band is the least at one k-point, among the states within 0.1 eV of the edge.", "Spin–orbit coupling on its heavy atoms can change the masses markedly.", "Coordinates of k are in the reciprocal axes of the conventional cell.", "The remaining notes are on the crystal's structure and ground state.", "Without spin–orbit coupling, the gap in r²SCAN of a halide of Tl or Pb is typically about 10% too narrow.", "With spin–orbit coupling a gap in r²SCAN is usually too narrow, so it needn't be nearer the real one than the gap without."], "structure": {"cell": {"a": 9.168, "c": 7.803}, "sites": [["Li", "8d", 0.4342, 0.25, 0.125], ["Pb", "4a", 0, 0, 0], ["Cl", "16e", 0.0274, 0.6954, 0.9098]], "relaxed_in": "r²SCAN", "starting_structure": "a calculated one from the Alexandria database"}, "values": {"electron_mass_mₑ": 0.98, "electron_masses_by_direction_mₑ": {"in the ab plane": 0.73, "along c": 3.0}, "electron_density_of_states_mass_mₑ": 1.3, "effective_density_of_conduction_states_at_300_K_per_cm3": 3.8e+19, "conduction_bottom_at": "Γ", "distance_to_the_next_conduction_band_eV": 1.48, "hole_mass_mₑ": 2.1, "hole_masses_by_direction_mₑ": {"in the ab plane": 1.5, "along c": 11}, "hole_density_of_states_mass_mₑ": 7.2, "effective_density_of_valence_states_at_300_K_per_cm3": 4.9e+20, "valence_top_at": "near k = (0.47, 0.44, 0.03)", "distance_to_the_next_valence_band_eV": 0.0}, "ground_state": {"method": "r²SCAN", "program": "dft", "energy_above_hull_meV_per_atom": 38, "magnetic_order": "none"}, "run_times": {"this_property": ["r²SCAN single point with band energies, 2 runs (14 atoms, 3×3×3 k-mesh): 9 s (bands at 2 k-points) and 17 s (bands at 27 k-points) on 4 vCPUs (Intel Xeon).", "r²SCAN single point with band energies, 5 runs (14 atoms, 3×3×3 k-mesh): from 10 s (bands at 127 k-points) to 32 s (bands at 320 k-points) on 16 vCPUs (Intel Xeon), summing to 1.9 min.", "BoltzTraP2, band interpolation and Boltzmann transport (14 atoms, 3 bands, 511 irreducible k-points): 9 s on 4 vCPUs (Intel Xeon).", "Together these used 32 vCPU-minutes."]}}